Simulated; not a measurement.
{"formula": "Sr2TiO(AsO4)2", "space_group": "Cc", "property": "relaxed structure and formation energy", "method": {"name": "r²SCAN", "program": "dft", "known_error": "On oxides and halides in our tests, it missed measured formation enthalpies by 0.07 eV per atom and volumes by 1% on average. Its competing phases and elements may have used any of our builds. Put on one zero, their energies agreed within 0.13 meV per atom in nine of ten, but about one magnetic run in fifty ended in another state."}, "notes": ["A learned potential took the relaxation's first steps, and DFT finished it. No distortion of lower symmetry was looked for, except any that an order of spins or orbitals brings, so the crystal may be unstable against one.", "The hull is built from a list of measured and predicted phases of these elements, in the same method. Most of those were relaxed by a learned potential and then loosely by DFT, which in a few left the potential's cell as it was.", "In our tests the cohesive energies of 22 transition metals missed by 0.4 eV per atom on average, and a compound carries its elements' errors in proportion.", "A label such as Sr1 counts that element's sites, in the structure's order.", "Our list of phases has no other structure of this formula, so none was compared.", "In a wide-gap oxide of Ti, V, Nb, Ta, Mo or W, the gap in r²SCAN is typically 0 to 15% below the measured edge of absorption, by our tests."], "values": {"formation_energy_eV_per_atom": -2.518, "energy_above_hull_meV_per_atom": 0, "cohesive_energy_eV_per_atom": 5.35, "band_gap_eV": 3.53, "gap_is_direct": false, "least_direct_gap_eV": 3.55, "density_g_per_cm3": 4.67, "volume_Å3_per_atom": 13.13, "magnetic_order": "none", "dimensions_of_bonding": 3, "is_polar": true, "nearest_neighbours_Å": {"As–O": 1.66, "Ti–O": 1.73, "Sr–O": 2.55}, "neighbours": {"Sr1": "11 O (9 at 2.59 to 2.84 and 2 at 3.21 to 3.24 Å)", "Sr2": "8 O at 2.55 to 2.80 Å [2 more O at 3.33 to 3.36 Å]", "Ti": "6 O (1 at 1.73 and 5 at 2.01 to 2.10 Å) [TiO₆ octahedron, uneven bonds, angles 80 to 99°]", "As1 and As2": "4 O at 1.66 to 1.72 Å [AsO₄ tetrahedron, angles 103 to 112°]", "O1": "2 Ti at 1.73 and 2.10 Å (141° apart) and 1 Sr at 2.67 Å", "O2 and O9": "1 As at 1.67 Å and 3 Sr at 2.57 to 2.80 Å", "O3 and O8": "1 As at 1.71 to 1.72 Å, 1 Ti at 2.01 Å (As–O–Ti 127 to 132°) and 2 Sr at 2.55 to 2.84 Å", "O4 and O7": "1 As at 1.71 Å, 1 Ti at 2.02 Å (As–O–Ti 133 to 139°) and 1 Sr at 2.78 to 2.80 Å", "O5": "1 As at 1.66 Å and 3 Sr (1 at 2.64, 1 at 2.71 and 1 at 3.21 Å)", "O6": "1 As at 1.66 Å and 4 Sr (2 at 2.65 to 2.74 and 2 at 3.24 to 3.33 Å)"}, "shortest_distances_of_other_pairs_Å": {"Sr–As": 3.27, "Ti–Ti": 3.61, "Sr–Ti": 3.65, "Sr–Sr": 3.79}, "lowest_mixture_of_other_formulas": [{"formula": "Sr3(AsO4)2", "space_group": "R-3m", "share_of_atoms": 0.464, "formation_energy_eV_per_atom": -2.519, "structure_is_from": "the Materials Project"}, {"formula": "SrAs2O6", "space_group": "P6_3/mcm", "share_of_atoms": 0.321, "formation_energy_eV_per_atom": -1.934, "structure_is_from": "the Materials Project"}, {"formula": "TiO2", "space_group": "I4_1/amd", "share_of_atoms": 0.214, "formation_energy_eV_per_atom": -3.326, "structure_is_from": "the Materials Project"}], "energy_above_that_mixture_meV_per_atom": -14}, "structure": {"cell": {"a": 7.547, "b": 16.339, "c": 6.905, "beta": 120.26}, "sites": [["Sr", "4a", 0, 0.0478, 0], ["Sr", "4a", 0.0022, 0.3757, 0.5009], ["Ti", "4a", 0.2312, 0.2466, 0.232], ["As", "4a", 0.0016, 0.1611, 0.5021], ["As", "4a", 0.0012, 0.4241, 0.0013], ["O", "4a", 0.004, 0.211, 0.0076], ["O", "4a", 0.1171, 0.1016, 0.7302], ["O", "4a", 0.1387, 0.3621, 0.2304], ["O", "4a", 0.1701, 0.2253, 0.4808], ["O", "4a", 0.1723, 0.4813, 0.9796], ["O", "4a", 0.3305, 0.0198, 0.5262], ["O", "4a", 0.3347, 0.2732, 0.02], ["O", "4a", 0.3663, 0.1369, 0.2704], ["O", "4a", 0.3856, 0.3991, 0.7755]], "relaxed_in": "r²SCAN", "before_relaxation": {"source": "a guess, made by putting other elements into another crystal's structure, and relaxing or resizing it with learned potentials", "space_group": "Cc", "cell": {"a": 7.545, "b": 16.34, "c": 6.914, "beta": 120.21}, "sites": [["Sr", "4a", 0, 0.0475, 0], ["Sr", "4a", 0.0027, 0.3749, 0.5004], ["Ti", "4a", 0.234, 0.2462, 0.234], ["As", "4a", 0.0037, 0.1607, 0.5039], ["As", "4a", 0.0039, 0.4242, 0.0042], ["O", "4a", 0.0063, 0.2113, 0.0109], ["O", "4a", 0.1175, 0.101, 0.7316], ["O", "4a", 0.1409, 0.3618, 0.2326], ["O", "4a", 0.1749, 0.2241, 0.485], ["O", "4a", 0.1757, 0.4819, 0.9846], ["O", "4a", 0.3327, 0.0199, 0.53], ["O", "4a", 0.3383, 0.2727, 0.0228], ["O", "4a", 0.3713, 0.1369, 0.2733], ["O", "4a", 0.3858, 0.3989, 0.7764]]}}, "notes_on_the_results": {"notes": ["Through its 11 O, Sr1 shares faces with 4 Sr, edges with 2 Sr, 2 Ti and 3 As, and corners with 4 As. Through its 8 O, Sr2 shares faces with 2 Sr, edges with 2 Sr, 2 Ti and 2 As, and corners with 4 As. Through its 6 O, Ti shares edges with 4 Sr, and corners with 2 Ti (Ti–O–Ti 141°) and 4 As. Through its 4 O, As1 shares edges with 2 Sr, and corners with 4 Sr and 2 Ti. Through its 4 O, As2 shares edges with 3 Sr, and corners with 4 Sr and 2 Ti.", "The formation energy is relative to fcc Sr (ferromagnetic in r²SCAN, unlike the real metal; the moments lower that metal by about 8 meV per Sr atom), ω-Ti (lower in r²SCAN than its usual form), black As (not its usual form) and O₂ molecules.", "The TiO₂ in the mixture lies 14 meV per atom below its usual form, which is in space group P4_2/mnm (COD 9001681).", "The relaxed crystal is itself among the listed phases, one built by analogy with a form of Sr₂TiP₂O₉.", "No moments survive from a start with parallel spins.", "The band gap is indirect, from the zone-boundary point k = (0, 1, 0) to Γ. The least direct gap lies at Γ. Here k is in the reciprocal axes of the conventional cell."]}, "run_times": {"relaxation_and_ground_state": ["The learned potential PET-MAD, first guess at the structure, which DFT may not use (28 atoms): 20 s on 4 vCPUs (AMD EPYC).", "r²SCAN single point, 2 runs (28 atoms): 23 s (36 k-points, spin-polarised) and 26 s (120 k-points) on 16 vCPUs (AMD EPYC).", "r²SCAN relaxation (28 atoms, 36 k-points, 6 steps): 21 s on 16 vCPUs (AMD EPYC).", "r²SCAN single point with band energies, 3 runs (28 atoms, 36 k-points): from 16 s (bands at 17 k-points) to 26 s (bands at 54 k-points) on 16 vCPUs (AMD EPYC), summing to 63 s.", "Together these used 37 vCPU-minutes."]}}